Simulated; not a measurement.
{"formula": "Ca5Al3", "space_group": "I4/mcm", "property": "relaxed structure and formation energy", "method": {"name": "r²SCAN", "program": "dft", "known_error": "On alloys and other crystals with few anions or none in our tests, it missed measured formation enthalpies by 0.05 eV per atom and volumes by 1.5% on average. Its competing phases and elements may have used any of our builds. Put on one zero, their energies agreed within 0.13 meV per atom in nine of ten, but about one magnetic run in fifty ended in another state."}, "notes": ["A learned potential took the relaxation's first steps, and DFT finished it. No distortion of lower symmetry was looked for, except any that an order of spins or orbitals brings, so the crystal may be unstable against one.", "The hull is built from a list of measured and predicted phases of these elements, in the same method. Most of those were relaxed by a learned potential and then loosely by DFT, which in a few left the potential's cell as it was.", "The states at the Fermi level are averaged over about 0.1 eV.", "A label such as Ca1 counts that element's sites, in the structure's order.", "The formation energy is relative to fcc Ca and fcc Al.", "Our list of phases has no other structure of this formula, so none was compared."], "caution": "Some of these results are doubtful; see the notes after them.", "structure": {"cell": {"a": 8.161, "c": 14.972}, "sites": [["Ca", "4c", 0, 0, 0], ["Ca", "16l", 0.1768, 0.6768, 0.1442], ["Al", "4a", 0, 0, 0.25], ["Al", "8h", 0.3897, 0.8897, 0]], "relaxed_in": "r²SCAN", "before_relaxation": {"source": "a guess, made by putting other elements into another crystal's structure, and relaxing or resizing it with learned potentials", "space_group": "I4/mcm", "cell": {"a": 8.129, "c": 15.133}, "sites": [["Ca", "4c", 0, 0, 0], ["Ca", "16l", 0.1765, 0.6765, 0.1444], ["Al", "4a", 0, 0, 0.25], ["Al", "8h", 0.388, 0.888, 0]]}}, "values": {"formation_energy_eV_per_atom": -0.199, "energy_above_hull_meV_per_atom": 33, "cohesive_energy_eV_per_atom": 2.85, "band_gap_eV": 0.0, "states_at_fermi_level_per_eV_per_atom": 0.59, "unenhanced_sommerfeld_coefficient_mJ_per_K2_per_mol_of_atoms": 1.39, "density_g_per_cm3": 1.87, "volume_Å3_per_atom": 31.16, "magnetic_order": "ferromagnetic", "kind_of_order_is_decided_in_this_method": false, "net_moment_μB_per_formula_unit": 0.12, "dimensions_of_bonding": 3, "is_polar": false, "nearest_neighbours_Å": {"Al–Al": 2.55, "Ca–Al": 3.23}, "neighbours": {"Ca1": "6 Al (4 at 3.31 and 2 at 3.74 Å) and 8 Ca at 3.70 Å", "Ca2": "5 Al (2 at 3.23, 1 at 3.27 and 2 at 3.40 Å) and 4 Ca (1 at 3.59, 2 at 3.70 and 1 at 4.08 Å)", "Al1": "10 Ca (8 at 3.40 and 2 at 3.74 Å)", "Al2": "1 Al at 2.55 Å and 8 Ca (4 at 3.23, 2 at 3.27 and 2 at 3.31 Å)"}, "lowest_mixture_of_other_formulas": [{"formula": "Ca8Al3", "space_group": "P-1", "share_of_atoms": 0.638, "formation_energy_eV_per_atom": -0.185, "structure_is_from": "the Materials Project"}, {"formula": "Ca4Al5", "space_group": "P6_3/mmc", "share_of_atoms": 0.362, "formation_energy_eV_per_atom": -0.315, "structure_is_by_analogy": true}], "energy_above_that_mixture_meV_per_atom": 33}, "notes_on_the_results": {"notes": ["The relaxed crystal is itself among the listed phases, one built by analogy with a form of Ca₅Ga₃.", "The magnetic order is undecided, since no order with opposed spins was tried. DFT often gives a metal weak moments that the real one lacks, so this one's may not be real."]}, "run_times": {"relaxation_and_ground_state": ["The learned potential PET-MAD, first guess at the structure, which DFT may not use (16 atoms): 13 s on 4 vCPUs (AMD EPYC).", "r²SCAN single point, 4 runs (16 atoms): from 9 s (75 k-points, light settings) to 38 s (75 k-points, spin-polarised, light settings) on 4 vCPUs (AMD EPYC), summing to 93 s.", "r²SCAN single point, 2 runs (16 atoms, 200 k-points): 8 s and 25 s (spin-polarised) on 16 vCPUs (AMD EPYC).", "r²SCAN relaxation, 2 runs (16 atoms, 75 k-points, spin-polarised, 5 steps): 21 to 24 s each on 16 vCPUs (AMD EPYC).", "r²SCAN single point with band energies (16 atoms, 200 k-points, bands at 61 k-points, spin-polarised): 34 s on 16 vCPUs (AMD EPYC).", "Together these used 37 vCPU-minutes."]}}